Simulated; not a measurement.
{"formula": "ZrRhIrPt", "space_group": "Pmmm", "property": "Mössbauer parameters", "of": {"nucleus": "193Ir"}, "method": {"name": "r²SCAN", "program": "dft", "known_error": "These runs use's own PAW data, which differ from the ground state's."}, "notes": ["Spin–orbit coupling is left out, which can move the gradients at and beside Ir and Pt. In our tests it moved some heavy elements' by next to nothing, and Bi's in Bi₂Se₃ by over half."], "values": {"sites": {"Ir": {"isomer_shift_mm_per_s": 0.54, "quadrupole_splitting_mm_per_s": -1.16, "Vzz_1e21_V_per_m2": -7.52, "asymmetry": 0.03, "Vzz_axis": "along c"}}}, "structure": {"cell": {"a": 3.902, "b": 3.989, "c": 4}, "sites": [["Zr", "1a", 0, 0, 0], ["Rh", "1d", 0.5, 0, 0.5], ["Ir", "1f", 0.5, 0.5, 0], ["Pt", "1g", 0, 0.5, 0.5]], "relaxed_in": "r²SCAN", "starting_structure": "a calculated one from the Alexandria database"}, "ground_state": {"method": "r²SCAN", "program": "dft", "energy_above_hull_meV_per_atom": 12, "magnetic_order": "none"}, "notes_on_the_results": {"notes": ["The parameters are for atoms at rest. Velocities are for the γ ray of 73 keV. The splitting has the sign of eQVzz, for the ground level's tabulated quadrupole moment Q of +751 mb (Stone, IAEA, INDC(NDS)-0833, 2021).", "By Löwdin's projections in the DFT code, Ir's d orbitals hold 7.98 electrons, and dxy + dx²−y² − (dxz + dyz)/2 − dz² is +0.07, with z along the axis of Vzz. These counts move charge from anions to cations, so they compare only between sites with like neighbours, and to about 0.03 electron. A positive imbalance makes Vzz more positive, but uneven p orbitals, which aren't counted, often outweigh it.", "The isomer shift is against Ir metal, from the density at the nucleus by a straight line that is fitted to the measured shifts of 7 sites. So few sites make the known error itself unsure, and five of them are complex ions, which we calculated in salts of our own choice."]}, "run_times": {"this_property": ["r²SCAN single point with electric field gradients (4 atoms, 15,960 k-points): 92 s on 4 vCPUs (Intel Xeon).", "r²SCAN single point with electric field gradients on a coarser k-mesh as a check (4 atoms, 6,300 k-points): 78 s on 4 vCPUs (Intel Xeon).", "r²SCAN single point (4 atoms, 3,380 k-points): 32 s on 4 vCPUs (AMD EPYC).", "Together these used 13 vCPU-minutes."]}}